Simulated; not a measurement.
{"formula": "Fr2RbSbBr6", "space_group": "Fm-3m", "property": "spin–orbit splittings at the band edges", "method": {"name": "r²SCAN with spin–orbit coupling", "program": "dft", "known_error": "In our tests on 11 semiconductors with no atom heavier than tellurium, r²SCAN's split-off energies were typically 5% under the measured ones (in Carrier and Wei, arXiv:cond-mat/0403409), while its gaps are usually too narrow, and its spin splittings have had only one test against measurement (Sakano et al., arXiv:1205.3005)."}, "notes": ["The bands, and so the gap, were made self-consistent with spin–orbit coupling, with no atom moved.", "The crystal has an inversion, which with time reversal keeps every level twofold, so no band's spins are split.", "The remaining notes are on the crystal's structure and ground state.", "Nearly all the compounds of Fr from which the hull is built are copies of like elements' compounds, so a missing competing phase is likelier than usual.", "The gap of a halide in r²SCAN+rVV10 is typically 25 to 35% too narrow, by our tests.", "With spin–orbit coupling a gap in r²SCAN+rVV10 is usually too narrow, so it needn't be nearer the real one than the gap without."], "caution": "Some of these results are doubtful; see the notes after them.", "structure": {"cell": {"a": 11.899}, "sites": [["Fr", "8c", 0.25, 0.25, 0.25], ["Rb", "4a", 0, 0, 0], ["Sb", "4b", 0.5, 0.5, 0.5], ["Br", "24e", 0.2663, 0, 0]], "relaxed_in": "r²SCAN+rVV10", "starting_structure": "a guess, made by putting other elements into another crystal's structure, with its cell estimated from like compounds, by learned potentials and a fit to DFT's volumes"}, "values": {"r²SCAN_gap_without_the_coupling_eV": 3.15, "r²SCAN_gap_with_the_coupling_eV": 3.0, "valence_top_at": "L", "conduction_bottom_at": "L", "valence_spin_splitting_meV": 0, "valence_spin_splitting_coefficient_α_eV_Å": 0, "conduction_spin_splitting_meV": 0, "conduction_spin_splitting_coefficient_α_eV_Å": 0}, "ground_state": {"method": "r²SCAN+rVV10", "program": "dft", "energy_above_hull_meV_per_atom": 55, "magnetic_order": "none"}, "notes_on_the_results": {"notes": ["Without the coupling, the conduction edge at L has three levels within 532 meV. With it, the second pair of levels there lies 580 meV higher than the first, and the third 807 meV higher. The closest fit to one threefold level has a split-off energy of 487 meV. That doesn't count as a value, since levels so far apart may be unrelated, and fit by chance.", "Without the coupling, the valence edge isn't a threefold level that lies clear of the other bands, so it gets no split-off energy."]}, "run_times": {"this_property": ["r²SCAN single point, 2 runs (10 atoms): 11 s (3×3×3 k-mesh) and 20 s (5×5×5 k-mesh) on 4 vCPUs (Intel Xeon).", "r²SCAN single point with band energies, 2 runs (10 atoms, 3×3×3 k-mesh): 19 s (bands at 12 k-points) and 30 s (bands at 22 k-points) on 4 vCPUs (Intel Xeon).", "r²SCAN+SOC single point with band energies (10 atoms, 3×3×3 k-mesh, with a search for the band edges over many further k-points): 1.8 min on 16 vCPUs (Intel Xeon).", "Together these used 33 vCPU-minutes."]}}